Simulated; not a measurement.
{"formula": "Sc2CoIn8", "space_group": "P4/mmm", "property": "Bader charges", "method": {"name": "r²SCAN, with Bader's analysis of the density", "program": "our DFT code", "known_error": "In our tests on over 100 crystals, our DFT code's and VASP's mean charges of an element differed by 0.01 e in the median, and by about 0.3 e at most, in perchlorates, where our DFT code's match a calculation with all the electrons."}, "notes": ["Sites are numbered by element in the order of the structure's list, and are given only where an element's atoms differ by 0.05 e or more.", "A Bader charge is not an oxidation state: in a salt it's usually smaller, and in an alloy it also counts how the atoms share the space.", "Our own script averages the atoms' charges, and gives any maximum of the density on a bond between two like atoms of a non-metal or metalloid to those atoms.", "Electrons between the atoms, as in an electride, count as an atom's unless the density has a maximum there."], "structure": {"cell": {"a": 4.476, "c": 11.829}, "sites": [["Sc", "2g", 0, 0, 0.3084], ["Co", "1a", 0, 0, 0], ["In", "2e", 0, 0.5, 0.5], ["In", "2h", 0.5, 0.5, 0.3084], ["In", "4i", 0, 0.5, 0.1224]], "relaxed_in": "r²SCAN", "starting_structure": "a calculated one from the Alexandria database"}, "values": {"mean_charges_e": {"Sc": 1.38, "Co": -0.49, "In": -0.28}, "charges_of_unlike_sites_e": {"In1": -0.44, "In2": -0.51, "In3": -0.09}, "mean_basin_volumes_Å3": {"Sc": 13.1, "Co": 15.4, "In": 24.4}}, "ground_state": {"method": "r²SCAN", "program": "our DFT code", "energy_above_hull_meV_per_atom": 0, "magnetic_order": "none"}, "run_times": {"this_property": ["Our DFT code, r²SCAN single point with Bader charges (11 atoms, 512 k-points): 43 s on 4 vCPUs (AMD EPYC)."]}}